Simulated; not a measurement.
{"formula": "HfSiO4", "space_group": "I4_1/amd", "property": "a dopant's or impurity's charge states, levels and formation energy", "of": {"defect": "interstitial Ni"}, "series": ["Guests between the atoms in HfSiO4 (I4_1/amd)", "Ni between the atoms in different crystals"], "results": {"r²SCAN": {"method": {"name": "r²SCAN supercell at one k-point, searched from several starting structures in PBEsol, corrected for its size, and set against HSE06's band edges, with the energies of the states that are stable or nearly so from a larger supercell of 252 atoms", "program": "VASP 6.6.1 for the supercells and the alignment of the band edges, and our DFT code for the host's permittivities, gap in HSE06 and competing phases, with our own scripts for the search, the relaxations and the size correction", "known_error": "As it's run here, against 10 measured levels of interstitials (all in Si or Ge), this method was 0.08 eV off on average, or 7% of the gap (18% at worst), where guessing mid-gap is 27% off. Any that it didn't find in the gap (2) count as at its edge. That passed our mark. The tests of the method as it's run here weren't blind: the calculation, and our rules for which values count, were refined after results on those cases had been seen, though nothing was fitted to them. Formation energies were checked only for 8 interstitial 3d metals in Si, and were 0.43 eV (16%) from measured ones on average, and mostly too low.", "formation_energies": "They are VASP's, all lowered by 0.05 eV, which is our DFT code's difference from it on single points at a charge of +1, each with its own elements. That is because VASP's PAW files here are lighter. At a charge of −4 the shifted energy still lies about 0.15 eV below our DFT code's."}, "values": {"host_band_gap_in_HSE06_eV": 7.25, "stable_charges": [3, 2, 1, 0, -2, -4], "further_charges_may_be_stable": true, "transition_levels": [{"charges": "+3/+2", "above_valence_band_eV": 0.66, "below_conduction_band_eV": 6.59}, {"charges": "+2/+1", "above_valence_band_eV": 3.36, "below_conduction_band_eV": 3.89}, {"charges": "+1/0", "above_valence_band_eV": 4.54, "below_conduction_band_eV": 2.71}, {"charges": "0/-2", "above_valence_band_eV": 5.88, "below_conduction_band_eV": 1.36}, {"charges": "-2/-4", "above_valence_band_eV": 6.74, "below_conduction_band_eV": 0.51}], "formation_energy_with_fermi_level_at_valence_band_top_eV": {"+4": -4.06, "+3": -4.11, "+2": -3.45, "+1": -0.09, "0": 4.45, "-1": 10.73, "-2": 16.21, "-3": 23.09, "-4": 29.69}, "formation_energy_with_fermi_level_in_mid_gap_eV": 3.53, "growth_for_these_energies": {"favours_the_defect": "most", "chemical_potentials_from_elements_at_0_K_eV": {"Ni": 0.0}, "in_equilibrium_with": ["elemental Ni"]}, "unpaired_electrons": {"+3": 1, "+2": 2, "+1": 1, "0": 0, "-2": 0, "-4": 0}}, "bader_charges": {"method": "Bader's partition of r²SCAN's density in our DFT code, on VASP's structures and spins, in units of e. They are usually much smaller than formal charges.", "by_the_cell's_charge": {"+3": {"guest": 1.37, "nearest_neighbours": [{"element": "O", "count": 6, "mean_charge": -1.42, "in_the_perfect_crystal": -1.53}]}, "+2": {"guest": 1.21, "nearest_neighbours": [{"element": "O", "count": 6, "mean_charge": -1.5, "in_the_perfect_crystal": -1.53}]}, "+1": {"guest": 0.71, "nearest_neighbours": [{"element": "O", "count": 5, "mean_charge": -1.52, "in_the_perfect_crystal": -1.53}]}, "0": {"guest": 0.17, "nearest_neighbours": [{"element": "O", "count": 3, "mean_charge": -1.51, "in_the_perfect_crystal": -1.53}]}, "−2": {"guest": -0.61, "nearest_neighbours": [{"element": "Si", "count": 2, "mean_charge": 2.99, "in_the_perfect_crystal": 3.32}, {"element": "O", "count": 2, "mean_charge": -1.5, "in_the_perfect_crystal": -1.53}]}, "−4": {"guest": -0.86, "nearest_neighbours": [{"element": "Hf", "count": 1, "mean_charge": 2.43, "in_the_perfect_crystal": 2.81}, {"element": "Si", "count": 2, "mean_charge": 2.61, "in_the_perfect_crystal": 3.32}, {"element": "O", "count": 2, "mean_charge": -1.47, "in_the_perfect_crystal": -1.53}]}}}, "second_code": {"method": "Our DFT code repeated the stable states in r²SCAN as single points on VASP's structures and spins, with its own PAW files and its own energies of the elements. It then searched each for a lower electronic state, with the spin free and the atoms held. The structures, the band edges, any change in a larger supercell and any hydrogen-like estimate are taken from the first calculation, so those aren't checked.", "levels_above_valence_band": {"(+3/+2)": {"VASP_eV": 0.66, "dft_eV": 0.71, "difference_as_percent_of_the_gap": 0.7}, "(+2/+1)": {"VASP_eV": 3.36, "dft_eV": 3.44, "difference_as_percent_of_the_gap": 1.1}, "(+1/0)": {"VASP_eV": 4.54, "dft_eV": 4.63, "difference_as_percent_of_the_gap": 1.2}, "(0/−2)": {"VASP_eV": 5.88, "dft_eV": 5.91, "difference_as_percent_of_the_gap": 0.4}, "(−2/−4)": {"VASP_eV": 6.74, "dft_eV": 6.74, "difference_as_percent_of_the_gap": 0.0}}, "formation_energy_from_the_elements_in_mid_gap": {"VASP_eV": 3.58, "dft_eV": 3.53, "difference_as_percent": -1.3}, "search_by_charge": {"+3": "It found no state more than 0.05 eV lower.", "+2": "It found no state more than 0.05 eV lower.", "+1": "It found no state more than 0.05 eV lower.", "0": "It found no state more than 0.05 eV lower.", "−2": "It found no state more than 0.05 eV lower.", "−4": "It found no state more than 0.05 eV lower."}}, "g0w0": {"method": "Our DFT code ran G₀W₀ from r²SCAN, without spin–orbit coupling, on the host's own cell, with a k-mesh of 3×3×3, and on the defect's closed shells, with the supercell's 96 sites and one k-point. A closed shell's quasiparticle gives the level with the atoms held, and our own code corrects that for the cell's size, taking its charge as a point. VASP's energy of the relaxation that follows is added where an electron leaves, and subtracted where one arrives. A level that takes several electrons at once is the mean of its steps. These levels weren't converged in the cell's size or checked against measurements, and a d or f level can depend strongly on the functional from which G₀W₀ starts.", "host's_gap_eV": 8.12, "levels": {"(+1/0)": {"r²SCAN's_level_as_percent_of_HSE06's_gap": 63, "G₀W₀'s_level_above_its_valence_band_eV": 5.18, "as_percent_of_its_gap": 64, "steps": [{"from_charge": 0, "to_charge": 1, "G₀W₀'s_level_with_the_atoms_held_eV": 3.54, "r²SCAN's_relaxation_energy_eV": 1.64, "change_in_a_larger_supercell_eV": -0.01}]}, "(0/−2)": {"r²SCAN's_level_as_percent_of_HSE06's_gap": 81, "G₀W₀'s_level_above_its_valence_band_eV": 6.53, "as_percent_of_its_gap": 80, "steps": [{"from_charge": 0, "to_charge": -1, "G₀W₀'s_level_with_the_atoms_held_eV": 7.82, "r²SCAN's_relaxation_energy_eV": 0.73, "change_in_a_larger_supercell_eV": -0.04}, {"from_charge": -2, "to_charge": -1, "G₀W₀'s_level_with_the_atoms_held_eV": 4.71, "r²SCAN's_relaxation_energy_eV": 1.3, "change_in_a_larger_supercell_eV": -0.02}]}, "(−2/−4)": {"r²SCAN's_level_as_percent_of_HSE06's_gap": 93, "G₀W₀'s_level_above_its_valence_band_eV": 7.44, "as_percent_of_its_gap": 92, "steps": [{"from_charge": -2, "to_charge": -3, "G₀W₀'s_level_with_the_atoms_held_eV": 8.45, "r²SCAN's_relaxation_energy_eV": 0.68, "change_in_a_larger_supercell_eV": -0.02}, {"from_charge": -4, "to_charge": -3, "G₀W₀'s_level_with_the_atoms_held_eV": 6.28, "r²SCAN's_relaxation_energy_eV": 0.91, "change_in_a_larger_supercell_eV": -0.07}]}}}}, "HSE06": {"method": {"name": "HSE06 supercell at one k-point, with the atoms relaxed from where r²SCAN left them after a search in PBEsol, and also from where the other hybrid did, and corrected for its size, with r²SCAN's changes of energy in a larger supercell of 252 atoms", "program": "Our DFT code, after the semilocal runs in VASP 6.6.1, with our own scripts for the search, the relaxations and the size correction", "known_error": "As it's run here, against 9 measured levels of interstitials (all in Si or Ge), this method was 0.13 eV off on average, or 12% of the gap (28% at worst), where guessing mid-gap is 26% off. Any that it didn't find in the gap (2) count as at its edge. That missed our pass mark, since it lacked over a fifth of the levels. It gave no value for 1 more. The tests of the method as it's run here weren't blind: the calculation, and our rules for which values count, were refined after results on those cases had been seen, though nothing was fitted to them."}, "values": {"host_band_gap_eV": 7.25, "stable_charges": [3, 2, 1, 0, -2, -4], "further_charges_may_be_stable": true, "transition_levels": [{"charges": "+3/+2", "above_valence_band_eV": 0.27, "below_conduction_band_eV": 6.98}, {"charges": "+2/+1", "above_valence_band_eV": 3.41, "below_conduction_band_eV": 3.83}, {"charges": "+1/0", "above_valence_band_eV": 5.12, "below_conduction_band_eV": 2.13}, {"charges": "0/-2", "above_valence_band_eV": 6.06, "below_conduction_band_eV": 1.18}, {"charges": "-2/-4", "above_valence_band_eV": 6.85, "below_conduction_band_eV": 0.4}], "capture_of_a_carrier": {"charge_before": 2, "captures": "electron", "zero_phonon_line_eV": 3.83, "relaxation_energy_eV": 1.5, "mean_phonon_energy_meV": 64, "huang_rhys_factor": 23.3, "classical_barrier_to_nonradiative_capture_eV": 0.91, "emission_peak_if_radiative_eV": 2.33, "emission_width_at_300_K_eV": 0.8}}}, "DD-RSH-CAM": {"method": {"name": "DD-RSH-CAM supercell at one k-point, with the atoms relaxed from where r²SCAN left them after a search in PBEsol, and also from where the other hybrid did, and corrected for its size, with r²SCAN's changes of energy in a larger supercell of 252 atoms", "program": "Our DFT code, after the semilocal runs in VASP 6.6.1, with our own scripts for the search, the relaxations and the size correction", "known_error": "As it's run here, against 9 measured levels of interstitials (all in Si or Ge), this method was 0.23 eV off on average, or 20% of the gap (54% at worst), and mostly too high, where guessing mid-gap is 26% off. Any that it didn't find in the gap (2) count as at its edge. That missed our pass mark, since it lacked over a fifth of the levels. It gave no value for 1 more. The tests of the method as it's run here weren't blind: the calculation, and our rules for which values count, were refined after results on those cases had been seen, though nothing was fitted to them."}, "values": {"host_band_gap_eV": 8.89, "stable_charges": [3, 2, 1, -1, -2, -4], "further_charges_may_be_stable": true, "transition_levels": [{"charges": "+3/+2", "above_valence_band_eV": 0.41, "below_conduction_band_eV": 8.49}, {"charges": "+2/+1", "above_valence_band_eV": 5.62, "below_conduction_band_eV": 3.28}, {"charges": "+1/-1", "above_valence_band_eV": 7.32, "below_conduction_band_eV": 1.58}, {"charges": "-1/-2", "above_valence_band_eV": 7.83, "below_conduction_band_eV": 1.07}, {"charges": "-2/-4", "above_valence_band_eV": 8.13, "below_conduction_band_eV": 0.77}], "capture_of_a_carrier": {"charge_before": 1, "captures": "hole", "zero_phonon_line_eV": 5.62, "relaxation_energy_eV": 1.59, "mean_phonon_energy_meV": 67, "huang_rhys_factor": 23.9, "classical_barrier_to_nonradiative_capture_eV": 2.55, "emission_peak_if_radiative_eV": 4.03, "emission_width_at_300_K_eV": 0.83}}}}, "formation_energy_from_the_elements_in_mid_gap": {"about": "The guest comes from its element at 0 K, and any atom that it replaces returns to its own, so no compound limits their chemical potentials. The Fermi level is in the middle of HSE06's gap, and each method has its own lowest charge there. The elements have r²SCAN's structures and magnetic orders in each method, but for weak moments and moves worth under 0.05 eV, and any change that r²SCAN found in a larger supercell is added in each. Unless it's noted otherwise, the r²SCAN and rev-vdW-DF2 values are VASP's, shifted by our DFT code's difference from it on single points in r²SCAN. The HSE06 value comes from the same code and supercells as its levels, with no dispersion forces. The rev-vdW-DF2 value comes from single points in VASP on r²SCAN's structures and spins, at each charge within 0.5 eV of the lowest in r²SCAN. HSE06's and rev-vdW-DF2's formation energies haven't been checked against measurements. HSE06's value rests on elemental Ni, and a hybrid is poorly suited to a magnetic metal.", "r²SCAN": {"program": "VASP, shifted towards our DFT code", "charge": 1, "energy_eV": 3.53}, "HSE06": {"program": "our DFT code", "charge": 1, "energy_eV": 2.82, "by_charge_with_fermi_level_at_valence_band_top_eV": {"+3": -4.48, "+2": -4.21, "+1": -0.8, "0": 4.32, "−2": 16.44, "−4": 30.13}}, "rev-vdW-DF2": {"program": "VASP, shifted towards our DFT code", "charge": 1, "energy_eV": 3.82}, "agreement": {"on_the_sign": "they agree", "spread_eV": 1.0, "spread_as_percent_of_the_mean_size": 29}}, "explaining_quantities": {"about": "These are for the first supercell, and the charges that came out stable, except those whose energy is only an estimate. Each functional relaxes from the last one's structure, and stops once it's predicted to gain under 8 meV more (16 in r²SCAN, after its first step), so distances may be a few hundredths of an Å off its own minimum, or still the last one's. One k-point can split bonds that should be equal, by as much as 6% for a soft centre in a narrow gap, and so a splitting of that size doesn't show a real distortion. A guest's move off its site may be false too. Orbitals are Kohn–Sham ones at the supercell's one k-point, which misses the band edges, and count from that functional's own valence-band top with no correction for the cell's charge, so they aren't transition levels. The nearest atoms needn't all be bonded.", "host_band_edges_on_r²SCAN's_structure_with_the_mean_potentials_aligned": {"r²SCAN": {"valence_band_top_eV": 0.0, "conduction_band_bottom_eV": 5.95}, "HSE06": {"valence_band_top_eV": -0.82, "conduction_band_bottom_eV": 6.43}}, "host_static_permittivity_in_r²SCAN_principal_values": [11.6, 11.6, 11.6], "r²SCAN": {"moments_and_shares": "within VASP's atomic spheres", "by_charge": {"+3": {"nearest_atoms_Å": {"O": [1.83, 1.83, 1.99, 1.99, 2.04, 2.04]}, "largest_move_of_a_host_atom_Å": 0.39, "the_cell's_moment_μB": 1, "moment_on_the_guest_μB": 0.84, "highest_filled_orbital": {"eV": -0.1, "percent_on_the_guest": 7}, "lowest_empty_orbital": {"eV": 0.82, "percent_on_the_guest": 53}}, "+2": {"nearest_atoms_Å": {"O": [1.93, 1.93, 2.04, 2.05, 2.12, 2.12]}, "largest_move_of_a_host_atom_Å": 0.3, "the_cell's_moment_μB": 2, "moment_on_the_guest_μB": 1.58, "highest_filled_orbital": {"eV": 0.5, "percent_on_the_guest": 46}, "lowest_empty_orbital": {"eV": 3.18, "percent_on_the_guest": 84}}, "+1": {"nearest_atoms_Å": {"O": [1.89, 1.95, 2.12, 2.17, 2.18]}, "largest_move_of_a_host_atom_Å": 0.26, "the_cell's_moment_μB": 1, "moment_on_the_guest_μB": 0.9, "highest_filled_orbital": {"eV": 2.84, "percent_on_the_guest": 87}, "lowest_empty_orbital": {"eV": 4.5, "percent_on_the_guest": 85}}, "0": {"no_atom_moved_in_this_functional": true, "nearest_atoms_Å": {"O": [1.86, 1.88, 2.24, 2.32], "Si": [2.3]}, "largest_move_of_a_host_atom_Å": 0.26, "the_cell's_moment_μB": 0, "highest_filled_orbital": {"eV": 3.0, "percent_on_the_guest": 82}, "lowest_empty_orbital": {"eV": 5.77, "percent_on_the_guest": 7}}, "-2": {"nearest_atoms_Å": {"O": [1.97, 2.03], "Si": [2.12, 2.31]}, "largest_move_of_a_host_atom_Å": 0.69, "the_cell's_moment_μB": 0, "highest_filled_orbital": {"eV": 3.57, "percent_on_the_guest": 34}, "lowest_empty_orbital": {"eV": 5.85, "percent_on_the_guest": 5}}, "-4": {"nearest_atoms_Å": {"O": [2.06, 2.18], "Si": [2.14, 2.16], "Hf": [2.42]}, "largest_move_of_a_host_atom_Å": 1.28, "the_cell's_moment_μB": 0, "highest_filled_orbital": {"eV": 4.46, "percent_on_the_guest": 25}, "lowest_empty_orbital": {"eV": 5.93, "percent_on_the_guest": 3}}}}, "HSE06": {"moments_and_shares": "Hirshfeld's and Voronoi's, in our DFT code", "by_charge": {"+3": {"nearest_atoms_Å": {"O": [1.81, 1.81, 1.97, 1.97, 2.03, 2.03]}, "largest_move_of_a_host_atom_Å": 0.41, "the_cell's_moment_μB": 1, "moment_on_the_guest_μB": 0.85, "highest_filled_orbital": {"eV": -0.11, "percent_on_the_guest": 0}, "lowest_empty_orbital": {"eV": 2.33, "percent_on_the_guest": 50}}, "+2": {"nearest_atoms_Å": {"O": [1.92, 1.92, 2.05, 2.05, 2.11, 2.12]}, "largest_move_of_a_host_atom_Å": 0.29, "the_cell's_moment_μB": 2, "moment_on_the_guest_μB": 1.64, "highest_filled_orbital": {"eV": 0.14, "percent_on_the_guest": 24}, "lowest_empty_orbital": {"eV": 5.28, "percent_on_the_guest": 79}}, "+1": {"nearest_atoms_Å": {"O": [1.9, 1.95, 2.12, 2.16, 2.19]}, "largest_move_of_a_host_atom_Å": 0.26, "the_cell's_moment_μB": 1, "moment_on_the_guest_μB": 0.91, "highest_filled_orbital": {"eV": 2.45, "percent_on_the_guest": 79}, "lowest_empty_orbital": {"eV": 7.0, "percent_on_the_guest": 42}}, "0": {"nearest_atoms_Å": {"O": [1.86, 1.87, 2.25], "Si": [2.3]}, "largest_move_of_a_host_atom_Å": 0.24, "the_cell's_moment_μB": 0, "highest_filled_orbital": {"eV": 3.27, "percent_on_the_guest": 69}, "lowest_empty_orbital": {"eV": 7.03, "percent_on_the_guest": 6}}, "-2": {"nearest_atoms_Å": {"O": [1.95, 2.03], "Si": [2.11, 2.3]}, "largest_move_of_a_host_atom_Å": 0.71, "the_cell's_moment_μB": 0, "highest_filled_orbital": {"eV": 4.11, "percent_on_the_guest": 26}, "lowest_empty_orbital": {"eV": 7.13, "percent_on_the_guest": 6}}, "-4": {"nearest_atoms_Å": {"O": [2.06, 2.17], "Si": [2.13, 2.16], "Hf": [2.42]}, "largest_move_of_a_host_atom_Å": 1.28, "the_cell's_moment_μB": 0, "highest_filled_orbital": {"eV": 5.03, "percent_on_the_guest": 21}, "lowest_empty_orbital": {"eV": 7.21, "percent_on_the_guest": 3}}}}, "DD-RSH-CAM": {"moments_and_shares": "Hirshfeld's and Voronoi's, in our DFT code", "by_charge": {"+3": {"nearest_atoms_Å": {"O": [1.79, 1.8, 1.96, 1.96, 2.03, 2.03]}, "largest_move_of_a_host_atom_Å": 0.42, "the_cell's_moment_μB": 1, "moment_on_the_guest_μB": 1.1, "highest_filled_orbital": {"eV": -0.11, "percent_on_the_guest": 0}, "lowest_empty_orbital": {"eV": 3.71, "percent_on_the_guest": 48}}, "+2": {"nearest_atoms_Å": {"O": [1.91, 1.91, 2.05, 2.05, 2.11, 2.11]}, "largest_move_of_a_host_atom_Å": 0.3, "the_cell's_moment_μB": 2, "moment_on_the_guest_μB": 1.77, "highest_filled_orbital": {"eV": -0.07, "percent_on_the_guest": 2}, "lowest_empty_orbital": {"eV": 8.68, "percent_on_the_guest": 5}}, "+1": {"nearest_atoms_Å": {"O": [1.91, 1.95, 2.13, 2.16, 2.2]}, "largest_move_of_a_host_atom_Å": 0.25, "the_cell's_moment_μB": 1, "moment_on_the_guest_μB": 0.96, "highest_filled_orbital": {"eV": 2.29, "percent_on_the_guest": 77}, "lowest_empty_orbital": {"eV": 8.7, "percent_on_the_guest": 4}}, "-1": {"nearest_atoms_Å": {"O": [1.97, 2.02, 2.18, 2.25], "Si": [2.17, 2.43]}, "largest_move_of_a_host_atom_Å": 0.81, "the_cell's_moment_μB": 1, "moment_on_the_guest_μB": 0.92, "highest_filled_orbital": {"eV": 4.99, "percent_on_the_guest": 24}, "lowest_empty_orbital": {"eV": 8.68, "percent_on_the_guest": 6}}, "-2": {"nearest_atoms_Å": {"O": [1.95, 2.03], "Si": [2.1, 2.32]}, "largest_move_of_a_host_atom_Å": 0.72, "the_cell's_moment_μB": 0, "highest_filled_orbital": {"eV": 4.79, "percent_on_the_guest": 25}, "lowest_empty_orbital": {"eV": 8.81, "percent_on_the_guest": 5}}, "-4": {"nearest_atoms_Å": {"O": [2.07, 2.2], "Si": [2.14, 2.15], "Hf": [2.42]}, "largest_move_of_a_host_atom_Å": 1.3, "the_cell's_moment_μB": 0, "highest_filled_orbital": {"eV": 5.73, "percent_on_the_guest": 21}, "lowest_empty_orbital": {"eV": 8.82, "percent_on_the_guest": 3}}}}}, "structure": {"host": {"relaxed_in": "r²SCAN", "relaxed_by": "our DFT code", "origin_choice": 2, "cell": {"a": 6.581, "c": 5.971}, "sites": [["Hf", "4a", 0, 0.75, 0.125], ["Si", "4b", 0, 0.25, 0.375], ["O", "16h", 0, 0.0654, 0.1948]], "starting_structure": "a measured one from the Crystallography Open Database"}, "defect_in_r²SCAN": {"supercell_vectors_Å": [[6.581, -6.581, 5.971], [6.581, 6.581, 5.971], [-6.581, -6.581, 5.971]], "the_16_nearest_atoms_from_the_guest_by_charge_Å": {"+3": [["O", -1.8, 0.2, -0.28], ["O", 1.8, 0.2, 0.28], ["O", 0.33, 1.3, -1.47], ["O", -0.33, 1.3, 1.47], ["O", -0.39, -1.65, 1.13], ["O", 0.39, -1.65, -1.13], ["Si", -1.79, 1.55, 0.76], ["Si", 1.79, 1.55, -0.76], ["Hf", -1.79, -1.98, -0.81], ["Hf", 1.79, -1.98, 0.81], ["O", -1.68, -0.63, -2.63], ["O", 1.68, -0.63, 2.62], ["Hf", 1.73, 1.48, 2.28], ["Hf", -1.73, 1.48, -2.28], ["O", -1.79, 2.67, -0.37], ["O", 1.79, 2.67, 0.37]], "+2": [["O", 1.88, 0.29, 0.3], ["O", -1.88, 0.29, -0.31], ["O", -0.4, -1.65, 1.13], ["O", 0.4, -1.65, -1.15], ["O", -0.38, 1.38, 1.56], ["O", 0.37, 1.38, -1.57], ["Si", -1.78, 1.59, 0.74], ["Si", 1.78, 1.59, -0.76], ["Hf", 1.79, -1.89, 0.8], ["Hf", -1.79, -1.89, -0.81], ["O", 1.68, -0.57, 2.62], ["O", -1.67, -0.57, -2.63], ["Hf", 1.71, 1.54, 2.25], ["Hf", -1.71, 1.54, -2.27], ["O", 1.75, 2.75, 0.35], ["O", -1.75, 2.75, -0.36]], "+1": [["O", -1.87, 0.3, -0.09], ["O", 1.85, 0.3, 0.53], ["O", 0.46, 1.43, -1.49], ["O", 0.46, -1.89, -0.96], ["O", -0.38, -1.67, 1.35], ["Si", 1.79, 1.59, -0.53], ["Si", -1.65, 1.56, 0.99], ["Hf", -1.7, -1.88, -0.57], ["O", -0.41, 1.55, 2.07], ["Hf", 1.77, -1.87, 0.99], ["O", -1.62, -0.58, -2.42], ["Hf", -1.66, 1.53, -2.04], ["O", -1.62, 2.73, -0.13], ["Si", 1.7, -1.82, -2.03], ["O", 1.73, 2.75, 0.58], ["O", 1.69, -0.57, 2.85]], "0": [["O", -1.82, 0.25, 0.29], ["O", 1.82, 0.26, -0.4], ["O", 0.46, -1.9, 1.09], ["Si", -1.54, 1.5, -0.83], ["O", -0.39, -1.93, -1.23], ["Si", 1.63, 1.53, 0.71], ["O", 0.49, 1.7, 1.89], ["Hf", -1.66, -1.89, 0.71], ["O", -0.4, 1.68, -2.02], ["Hf", 1.72, -1.88, -0.84], ["O", -1.59, -0.61, 2.59], ["Hf", -1.62, 1.48, 2.2], ["O", -1.61, 2.69, 0.28], ["O", 1.69, 2.7, -0.41], ["O", 1.66, -0.6, -2.71], ["Hf", 1.69, 1.49, -2.33]], "-2": [["O", -0.07, -1.92, 0.4], ["O", 1.88, 0.55, -0.52], ["Si", -1.35, 1.63, -0.11], ["Si", -1.35, -1.32, 1.33], ["Hf", 1.93, -1.59, -0.11], ["Hf", -1.45, -1.35, -1.56], ["O", -0.26, 2.25, 1.2], ["O", -2.06, 0.72, -1.44], ["O", 0.64, -1.56, -2.03], ["O", 1.88, -0.23, 1.84], ["Hf", 1.79, 1.86, 1.45], ["O", -1.46, -0.22, 2.57], ["Si", 1.79, 1.8, -1.58], ["O", -2.65, -1.52, 0.32], ["O", 0.6, 1.78, -2.68], ["O", -2.64, 1.8, 0.99]], "-4": [["O", -0.51, -1.86, 0.71], ["Si", -1.52, 1.44, 0.43], ["Si", 1.49, 1.15, -1.06], ["O", -1.96, 0.2, -0.95], ["Hf", 1.65, -1.75, 0.26], ["Hf", 1.44, 1.44, 1.71], ["Hf", -1.72, -1.84, -1.24], ["O", 2.75, 0.54, 0.07], ["O", 0.29, -2.22, -1.7], ["O", 0.33, 1.55, -2.36], ["O", -0.66, 2.18, 1.71], ["O", 1.65, -0.63, 2.25], ["Si", -1.74, -1.79, 1.79], ["O", 1.53, 2.66, -0.17], ["O", -1.75, 2.64, -0.75], ["O", -1.74, -0.61, 2.91]]}}}, "notes": {"on all the methods": ["Charges from +4 to −4 were calculated, in a supercell of 96 atoms whose images lie 11.1 Å apart. There, at one mean-value k-point, away from Γ, VASP relaxed 157 defect structures with PBEsol, and then, with r²SCAN, the best at each charge that the defect held. A relaxation stops, often at its first step in the second functional, once it is predicted to gain under 4 meV more in the first or 8 meV in the second (16 after its first step), and that gain is counted. One that runs out of steps may have up to 50 meV left. The size correction (after Kumagai and Oba) uses a static permittivity of 11.6. Of the structures in PBEsol, 92 began from random places, at charges of +4, +3, +2, +1, 0, −1, −2, −3 and −4, and one of these came to no usable end. Where PBEsol left other forms near the best there, the lowest few were relaxed in r²SCAN too. Last, 18 in PBEsol began from the best structure of a nearby charge. That stage found no clearly lower state that is counted. Since the first supercell's size can decide between close structures, one more of them, at a charge of −4, was relaxed in r²SCAN in a larger one too. No clearly lower state came of that.", "Only its likeliest places and some random ones were calculated, so a lower one may have been missed.", "A guest that takes a host atom's site, and leaves that atom between the others, can count as this defect too, but the search often misses such forms. The values aren't compared with those of the two as separate defects, which may cost less.", "Only the nearest neighbours are listed, so longer bonds may be left out.", "Every value leaves out spin–orbit coupling, which in r²SCAN hardly changes the host's gap.", "The host was relaxed with its symmetry kept. On a coarser k-mesh that both codes took, VASP's gap with the supercell's PAW files differs from our DFT code's in HSE06 by −0.108 eV (−1.5%), and in DD-RSH-CAM by −0.195 eV (−2.2%). The conduction-band bottom is set by our DFT code's gap, so depths below it from VASP's cells would change by as much against VASP's own.", "DD-RSH-CAM's share of exact exchange comes from the electronic permittivity in r²SCAN, and wasn't made self-consistent. Fitted to the screening in the random-phase approximation on r²SCAN's bands, its inverse range is 1.49 Å⁻¹.", "The search can still miss a lower structure. In 91 settled defects of a random sample, twelve further random starting structures at each charge that they held lowered the least energy at some Fermi level by over 0.1 eV in 11, in r²SCAN's first supercell. The median of those falls was 0.4 eV (17% of the gap), and the largest 1.9 eV. Counting unstable charges too, 27 of 424 states fell by over 0.1 eV. This record's values include no such further random structures.", "To scale any error here, 0.1 eV is 1.4% of this crystal's gap in HSE06. The tests and other runs of ours that the methods' notes cite mostly used earlier builds of the programs."], "on r²SCAN": ["Aligned by the mean electrostatic potential, HSE06's valence-band top lies 0.82 eV below r²SCAN's, and its conduction-band bottom 0.48 eV above r²SCAN's, whose gap is 5.95 eV with the supercell's settings. Unless it is said below, a deep level stays put while those edges move, so its depth changes by that edge's shift.", "With r²SCAN, VASP also relaxed the states that are stable or nearly so in a larger supercell, of 252 atoms whose images lie 14.5 Å apart, and corrected them likewise. That changed their energies by +0.08 eV at +3, +0.03 eV at +2, −0.02 eV at +1, −0.02 eV at 0, −0.06 eV at −1, −0.08 eV at −2, −0.10 eV at −3 and −0.17 eV at −4. One more state was run in that cell, but at a charge of +4, not every run there finished and came to rest, so its energy is less sure. The results include those changes, while the structures and the relaxation that follows a capture are the first cell's. Any other charge takes the change of the nearest one that was repeated. Counting from the valence-band top, the first cell alone gave (+3/+2) at 0.71 eV; (+2/+1) at 3.41 eV; (+1/0) at 4.55 eV; (0/−2) at 5.91 eV; (−2/−4) at 6.78 eV.", "The level (0/−2) takes more than one electron at once (negative U), and there the charge −1 lies 0.40 eV higher. The level (−2/−4) takes more than one electron at once (negative U), and there the charge −3 lies 0.14 eV higher.", "At a charge of +2, with two unpaired electrons and 80% of the atoms' spin on one Ni, it has 6 O at 1.93 to 2.12 Å. At a charge of +1, with one unpaired electron and 84% of the atoms' spin on one Ni, it has 5 O at 1.89 to 2.18 Å. At a charge of +3, with one unpaired electron and 73% of the atoms' spin on one Ni, it has 6 O at 1.83 to 2.04 Å. At a charge of 0, it has 3 O at 1.86 to 2.24 Å. At a charge of −2, it has 2 O at 1.97 to 2.03 Å and 2 Si at 2.12 to 2.31 Å.", "Of that relaxation, 0.33 eV is the correction for the cell's size, mostly for the ions' polarisation beyond it. The motion and its forces are only those within the cell. By the forces that set off that motion, the phonons' mean energy is 60 meV, and so the Huang–Rhys factor is 25. That makes the band 0.71 eV wide at half its height in the cold, and 0.78 eV at 300 K. The two states' parabolas cross 0.93 eV up, which is the classical barrier to capture without light. Any error in HSE06's gap passes into these energies. Stiff modes rule the phonons' mean energy, so the Huang–Rhys factor is a lower bound. This isn't the light of a transition within Ni's own d or f shells, which wasn't calculated. The electron is taken from its band's edge, though by this method it first traps itself in this crystal, by 0.55 eV, which would lower the zero-phonon line by as much. In our tests of an earlier version of this method in GaN, emission peaks were 0.15 to 0.9 eV too low, or 4 to 26% of its gap.", "Where Ni has a partly filled d or f shell, its levels are less sure, since r²SCAN misplaces such a shell. The search stops at a charge of −4, though the defect may have room for more electrons. So a level may be missing, and the formation energy too high where the Fermi level is high.", "With the Fermi level less than 1.73 eV above the valence-band top its energy is below zero, so it would form until it had pushed the Fermi level back.", "At a charge of +4, where it isn't stable, the last carriers may be the band's own, which only so small a cell holds near the defect. The size correction reaches 3.0 eV in the first supercell, so the energy at a charge of +4, +3 and −4 is less sure. The level (+3/+2) lies inside r²SCAN's own valence band, and would leave the gap if it moved with that edge to HSE06's. By this method, the last electron at a charge of −4 is bound hardly more deeply, if at all, than one that traps itself in the perfect crystal, which gains 0.55 eV with its self-interaction avoided. So it may belong or pass to the host, and that charge may not be stable. Its structure at a charge of −4 isn't described here, and may differ by bonds that are broken or made. HSE06 often makes so wide a gap too narrow, by a few tenths of an eV or, in the widest, by over 2 eV, so levels may lie further from one edge or both than is given, and one just inside the true gap may be missed. The edges' error also passes into the formation energies of charged states, and of those with a shallow or localised carrier.", "The chemical potentials rest on energies at 0 K in r²SCAN, by our DFT code, of the elements, the host and any competing phases, each relaxed within its symmetry and searched for lower magnetic states in small cells. Those phases were picked from lists of known and predicted crystals by earlier calculations and learned potentials' estimates, so one may have been missed. Unmeasured cells that seem to be only the host with a little of the guest weren't counted."], "on HSE06": ["Our DFT code then relaxed the perfect cell and eleven of the defect's structures in HSE06, on the same lattice. The perfect cell's atoms moved by up to 0.01 Å, which gained 0.07 eV, and the defect's structures were given the same moves beforehand. The valence-band top and the gap of 7.24 eV are HSE06's by our DFT code for the crystal's own cell, whose atoms were relaxed likewise, but on a k-mesh and with its symmetry kept. That hardly changed the gap.", "At each structure's end our DFT code searched for a lower electronic state, with the net spin free. The atoms were held in that search, so it can miss a state that is lower only once they have moved. For the states that count it found none more than 0.03 eV lower.", "At a charge of +4 the defect was also relaxed from the structure and spin that it has in DD-RSH-CAM, which gave no clearly lower state that it holds tightly. At a charge of 0 the defect was also relaxed from the structure and spin that it has in DD-RSH-CAM, which gave no clearly lower state that it holds tightly.", "With r²SCAN, VASP also relaxed the states that are stable or nearly so in a larger supercell, of 252 atoms whose images lie 14.5 Å apart, and corrected them likewise. That changed their energies by +0.08 eV at +3, +0.03 eV at +2, −0.02 eV at +1, −0.02 eV at 0, −0.06 eV at −1, −0.08 eV at −2, −0.10 eV at −3 and −0.17 eV at −4. One more state was run in that cell, but at a charge of +4, not every run there finished and came to rest, so its energy is less sure. HSE06 wasn't run in that cell, and its energies at those charges are given the same changes. Any other charge takes the change of the nearest one that was repeated.", "As the Fermi level rises through the gap, the defect's charge goes from +3 to +2, then +1, then 0, then −2, then −4. (+3/+2) lies 0.27 eV above the valence-band top and 6.98 eV below the conduction-band bottom. (+2/+1) lies 3.41 eV above the valence-band top and 3.83 eV below the conduction-band bottom. (+1/0) lies 5.12 eV above the valence-band top and 2.13 eV below the conduction-band bottom. (0/−2) lies 6.06 eV above the valence-band top and 1.18 eV below the conduction-band bottom. It takes more than one electron at once (negative U), and there the charge −1 lies 0.38 eV higher. (−2/−4) lies 6.85 eV above the valence-band top and 0.40 eV below the conduction-band bottom. It takes more than one electron at once (negative U), and there the charge −3 lies 0.15 eV higher.", "Counting from the valence-band top, the study from r²SCAN's energies, in the same gap, has (+3/+2) at 0.66 eV; (+2/+1) at 3.36 eV; (+1/0) at 4.54 eV; (0/−2) at 5.88 eV; (−2/−4) at 6.74 eV.", "At a charge of +2, with two unpaired electrons and 82% of the atoms' spin on one Ni, it has 6 O at 1.92 to 2.12 Å. At a charge of +3, with one unpaired electron and 74% of the atoms' spin on one Ni, it has 6 O at 1.81 to 2.03 Å. At a charge of +1, with one unpaired electron and 87% of the atoms' spin on one Ni, it has 5 O at 1.90 to 2.19 Å. At a charge of 0, it has 3 O at 1.86 to 2.25 Å. At a charge of −2, it has 2 O at 1.95 to 2.03 Å and 2 Si at 2.11 to 2.30 Å, and one O atom has moved 0.7 Å away from it.", "The defect's own relaxation in HSE06 gained 0.06 eV at +4, 0.03 eV at +3, 0.02 eV at +2, 0.02 eV at +1, 0.01 eV at 0, 0.07 eV at −1, 0.03 eV at −2, 0.03 eV at −3 and 0.03 eV at −4.", "At a charge of +2 the defect can capture an electron from the conduction-band bottom, which frees 3.83 eV. The atoms then move, by 3.2 amu^½ Å in mass-weighted distance, and give 1.50 eV to phonons, so the emission peaks at 2.33 eV. Of that relaxation, 0.34 eV is the correction for the cell's size, mostly for the ions' polarisation beyond it. The motion and its forces are only those within the cell. By the forces that set off that motion, the phonons' mean energy is 64 meV, and so the Huang–Rhys factor is 23. That makes the band 0.73 eV wide at half its height in the cold, and 0.80 eV at 300 K. The two states' parabolas cross 0.91 eV up, which is the classical barrier to capture without light. Any error in HSE06's gap passes into these energies. Stiff modes rule the phonons' mean energy, so the Huang–Rhys factor is a lower bound. This isn't the light of a transition within Ni's own d or f shells, which wasn't calculated. This hybrid's light, as it's calculated here, wasn't checked against measurement.", "Where Ni has a partly filled d or f shell, its levels are less sure, since its starting structures and spins come from semilocal functionals, and a hybrid too can misplace such a shell. That near the valence-band top, and at so high a charge, (+3/+2) may not lie in the gap at all, given the error of the correction for the cell's size. The search stops at a charge of −4, though the defect may have room for more electrons. So a level may be missing where the Fermi level is high.", "In the study in r²SCAN, the last electron at a charge of −4 is bound hardly more deeply, if at all, than one that traps itself in the perfect crystal, which gains 0.55 eV with its self-interaction avoided. So it may belong or pass to the host, and that charge may not be stable. HSE06 often makes so wide a gap too narrow, by a few tenths of an eV or, in the widest, by over 2 eV, so levels may lie further from one edge or both than is given, and one just inside the true gap may be missed."], "on DD-RSH-CAM": ["Our DFT code then relaxed the perfect cell and ten of the defect's structures in DD-RSH-CAM, on the same lattice. The perfect cell's atoms moved by up to 0.01 Å, which gained 0.30 eV, and the defect's structures were given the same moves beforehand. The valence-band top and the gap of 8.89 eV are DD-RSH-CAM's by our DFT code for the crystal's own cell, whose atoms were relaxed likewise, but on a k-mesh and with its symmetry kept. That narrowed the gap by 0.03 eV. DD-RSH-CAM's share of exact exchange falls from 100% at short range to 27% at long range, which is the inverse of the crystal's electronic permittivity, and is half way between at 0.3 Å. Where a band edge is made of d levels whose shell isn't full, DD-RSH-CAM's gap can be far too wide: by 1 to 3 eV in the monoxides from MnO to NiO (Liu et al., 2020, J. Phys.: Condens. Matter 32, 015502). In our tests it is 0.7 eV too wide in TiO₂, whose shell is empty, and in LiCoO₂, whose cobalt has no moment, it is 6.5 eV where HSE06 gives 4.2.", "At each structure's end our DFT code searched for a lower electronic state, with the net spin free. The atoms were held in that search, so it can miss a state that is lower only once they have moved. At a charge of +4 the state that counts is that search's, with opposed moments and no net spin, and lies 0.12 eV below the state with no net spin from which the search began, which is part of its gain on relaxing. At a charge of 0 the state that counts is that search's, with opposed moments and no net spin, and lies 0.30 eV below the state with no net spin from which the search began, which is part of its gain on relaxing.", "At a charge of 0 the defect was also relaxed from the structure and spin that it has in HSE06, which gave no clearly lower state that it holds tightly.", "With r²SCAN, VASP also relaxed the states that are stable or nearly so in a larger supercell, of 252 atoms whose images lie 14.5 Å apart, and corrected them likewise. That changed their energies by +0.08 eV at +3, +0.03 eV at +2, −0.02 eV at +1, −0.02 eV at 0, −0.06 eV at −1, −0.08 eV at −2, −0.10 eV at −3 and −0.17 eV at −4. One more state was run in that cell, but at a charge of +4, not every run there finished and came to rest, so its energy is less sure. DD-RSH-CAM wasn't run in that cell, and its energies at those charges are given the same changes. Any other charge takes the change of the nearest one that was repeated.", "As the Fermi level rises through the gap, the defect's charge goes from +3 to +2, then +1, then −1, then −2, then −4. (+3/+2) lies 0.41 eV above the valence-band top and 8.49 eV below the conduction-band bottom. (+2/+1) lies 5.62 eV above the valence-band top and 3.28 eV below the conduction-band bottom. (+1/−1) lies 7.32 eV above the valence-band top and 1.58 eV below the conduction-band bottom. It takes more than one electron at once, but there the charge 0 lies 0.09 eV higher, so near that a negative U isn't shown. (−1/−2) lies 7.83 eV above the valence-band top and 1.07 eV below the conduction-band bottom. (−2/−4) lies 8.13 eV above the valence-band top and 0.77 eV below the conduction-band bottom. It takes more than one electron at once, but there the charge −3 lies 0.01 eV higher, so near that a negative U isn't shown.", "Counting from the valence-band top, the study from r²SCAN's energies, in HSE06's gap of 7.2 eV, has (+3/+2) at 0.66 eV; (+2/+1) at 3.36 eV; (+1/0) at 4.54 eV; (0/−2) at 5.88 eV; (−2/−4) at 6.74 eV.", "At a charge of +2, with two unpaired electrons and 88% of the atoms' spin on one Ni, it has 6 O at 1.91 to 2.11 Å. At a charge of +3, with one unpaired electron and 80% of the atoms' spin on one Ni, it has 6 O at 1.79 to 2.03 Å. At a charge of +1, with one unpaired electron and 90% of the atoms' spin on one Ni, it has 5 O at 1.91 to 2.20 Å. At a charge of −1, with one unpaired electron and 83% of the atoms' spin on one Ni, it has 4 O at 1.97 to 2.25 Å and 1 Si at 2.17 Å, and one O atom has moved 0.8 Å away from it. At a charge of −2, it has 2 O at 1.95 to 2.03 Å and 2 Si at 2.10 to 2.32 Å, and one O atom has moved 0.7 Å away from it.", "The defect's own relaxation in DD-RSH-CAM gained 0.34 eV at +4, 0.07 eV at +3, 0.02 eV at +2, 0.04 eV at +1, 0.35 eV at 0, 0.36 eV at −1, 0.06 eV at −2, 0.14 eV at −3 and 0.05 eV at −4.", "At a charge of +1 the defect can capture a hole from the valence-band top, which frees 5.62 eV. The atoms then move, by 3.2 amu^½ Å in mass-weighted distance, and give 1.59 eV to phonons, so the emission peaks at 4.03 eV. Of that relaxation, 0.43 eV is the correction for the cell's size, mostly for the ions' polarisation beyond it. The motion and its forces are only those within the cell. By the forces that set off that motion, the phonons' mean energy is 67 meV, and so the Huang–Rhys factor is 24. That makes the band 0.77 eV wide at half its height in the cold, and 0.83 eV at 300 K. The two states' parabolas cross 2.6 eV up, which is the classical barrier to capture without light. Any error in DD-RSH-CAM's gap passes into these energies. Stiff modes rule the phonons' mean energy, so the Huang–Rhys factor is a lower bound. This isn't the light of a transition within Ni's own d or f shells, which wasn't calculated. This hybrid's light, as it's calculated here, wasn't checked against measurement.", "Where Ni has a partly filled d or f shell, its levels are less sure, since its starting structures and spins come from semilocal functionals, and a hybrid too can misplace such a shell. The search stops at a charge of −4, though the defect may have room for more electrons. So a level may be missing where the Fermi level is high.", "In the study in r²SCAN, the last electron at a charge of −4 is bound hardly more deeply, if at all, than one that traps itself in the perfect crystal, which gains 0.55 eV with its self-interaction avoided. So it may belong or pass to the host, and that charge may not be stable."]}, "run_times": ["HSE06 single point, with a search for lower states, in our DFT code, 2 runs (96 to 97 atoms): 980 to 1,810 s each on 8 vCPUs (AMD EPYC, Intel Xeon).", "HSE06 relaxation, with a search for lower states, in our DFT code, 13 runs (96 to 97 atoms): 587 to 7,242 s each on 8 vCPUs (AMD EPYC, Intel Xeon).", "HSE06 band edges of the host in our DFT code (12 atoms): 18 s on 16 vCPUs (AMD EPYC).", "HSE06 relaxation of the host's own cell in our DFT code (12 atoms): 39 s on 8 vCPUs (AMD EPYC).", "HSE06 band edges of the host in our DFT code (12 atoms): 88 s on 8 vCPUs (Intel Xeon).", "DD-RSH-CAM single point, with a search for lower states, in our DFT code, 2 runs (96 to 97 atoms): 2,135 to 2,568 s each on 8 vCPUs (Intel Xeon).", "DD-RSH-CAM relaxation, with a search for lower states, in our DFT code, 11 runs (96 to 97 atoms): 1,277 to 19,345 s each on 8 vCPUs (AMD EPYC, Intel Xeon).", "DD-RSH-CAM band edges of the host in our DFT code (12 atoms): 33 s on 16 vCPUs (AMD EPYC).", "DD-RSH-CAM relaxation of the host's own cell in our DFT code (12 atoms): 637 s on 8 vCPUs (Intel Xeon).", "DD-RSH-CAM band edges of the host in our DFT code (12 atoms): 148 s on 8 vCPUs (Intel Xeon).", "HSE06 single point of a reference in our DFT code (1 atoms): 104 s on 8 vCPUs (AMD EPYC).", "r²SCAN single point, with a search for lower states, in our DFT code, 7 runs (96 to 97 atoms): 97 to 271 s each on 8 vCPUs (Intel Xeon).", "r²SCAN single point of a reference in our DFT code (1 atoms): 5 s on 8 vCPUs (AMD EPYC).", "G₀W₀ of the host in our DFT code (12 atoms): 10 s on 16 vCPUs (AMD EPYC).", "G₀W₀ of a doped supercell in our DFT code, 3 runs (97 atoms): 115 to 234 s each on 16 vCPUs (AMD EPYC, Intel Xeon)."]}